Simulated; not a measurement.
{"title": "On ScF₃(100) at its fivefold site, BCl₃ hands one Cl to one Sc atom that has 1 already, and leaves with one of the surface's halogen atoms", "sort": "barrier of a ligand exchange", "process": "A model of a step in thermal atomic layer etching. Materials and reagents are varied systematically, so this pair needn't be a known or workable etch.", "equation": "F* + BCl₃ → Cl* + BFCl₂", "notation": "A star marks what is bound to the surface. Each gas is the one written molecule, though some would condense or form dimers, as those of Al and Ga do strongly.", "surface": "ScF₃(100) at its fivefold site. The reacting atom is one of the top Sc atoms, chosen for its low coordination. Before any exchange it has 5 F as neighbours, of which no F is terminal. Only paths that hand the ligand to that atom were searched. It already carries 1 Cl in place of as many of the surface's F, in the lowest form that a search with the potential and DFT's relaxations found.", "series": [{"series": "On fluorides and fluorinated surfaces, BCl₃ hands one Cl to a metal atom that has 1 already, and leaves with one of the surface's halogen atoms", "what_changes": "the surface", "here": "ScF₃(100) at its fivefold site"}, {"series": "On ScF₃(100) at its fivefold site, a reagent hands one Cl to one Sc atom that has 1 already, and leaves with one of the surface's halogen atoms", "what_changes": "the reagent", "here": "BCl₃"}, {"series": "On ScF₃(100) at its fivefold site, BCl₃ hands one Cl after another to one Sc atom", "what_changes": "the number that the atom has already", "here": 1}], "method": {"slab": "The slab was cut from the crystal, at r²SCAN+rVV10's lattice, as a stoichiometric and nonpolar one whose ending the learned potential PET-MAD chose. Both its sides were relaxed in r²SCAN+rVV10 before its lowest atoms were held. For this record DFT relaxed all but the 35 held atoms of the slab's 120 (Sc₃₀ClF₈₉), in a periodic cell of 12.72 by 12.72 Å at 90° (1.62 nm²) that is 27.5 Å high.", "dft": "Plane-wave PAW DFT, with a cutoff of 570 eV (around which the plane waves fade out), the Γ point alone, Gaussian smearing of 0.02 eV and a dipole correction. Each gas is one molecule in a box, at the same cutoff. Structures were converged on r²SCAN+rVV10's own forces, to 0.03 eV/Å unless a doubt says otherwise, by our optimiser, in which a learned potential only chooses the next point. Each energy is then a single point with a search for lower electronic states, magnetic ones included. The values in HSE06-D3(BJ), rev-vdW-DF2, RPBE and ωB97M-V are such single points on r²SCAN+rVV10's structures, and not those methods' own minima or saddles. RPBE has no dispersion term, so can put a state that dispersion binds, as it does a large adsorbed molecule, far too high.", "search": "Paths were searched with the potential PET-MAD (PET-MAD-S 1.6, learned from r²SCAN without spin), with D3(BJ) added. From 48 choices of reacting atoms it relaxed 204 poses with the bonds half made, tried to climb from 34 of them to saddles, and drove the bonds from 52 other starts, and found 1 path. The choices were of these sorts: B goes to a bridging F of the same Sc atom; B goes to a terminal F that isn't bonded to that Sc atom; B goes to a bridging F that isn't bonded to that Sc atom. One of the lowest paths was then tried in the DFT run that gave the path that was first chosen. Each saddle has a negative curvature in DFT, and was followed down on both sides. A lower path, or another reaction altogether, may exist. Where a path's products lie above its saddle, it was ranked mostly by their energy in the potential.", "zero_point_terms": "They are harmonic, from the vibrations of 13 atoms at and around the reacting bonds, with all the others held.", "warnings": "The optimiser's points go through the program's interface for dynamics, which can warn of a trajectory's energy whenever the search jumps to an unrelated structure. A real change of electronic state at a given structure shows against its single point, and is then listed as a doubt."}, "known_errors": ["This sort missed our check against the temperatures at which chlorosilanes begin to exchange Cl for F on fluoride powders, which tests only an order. Over 14 cases, the path's highest point over the free reagent in r²SCAN+rVV10 put 16 of 22 like pairs (73%) in the measured order, where the mark was 75% and chance gives 50%. No other reagent or sort of surface was tested. Si(CH₃)₄, which doesn't react, lay above SiCl₄ on 5 of the 5 fluorides that have both values, where the mark was 5 of 6. No single step's measured barrier was found.", "A search with twice the effort and another seed led DFT to a highest saddle or a product over 0.1 eV lower in 8 of 28 repeated cases (by up to 1.19 eV), and to another sort of outcome in 3. On bare oxides alone, it found a lower one in 4 of 7. A finer k-mesh changed 14 cases' energies by 0.003 eV on average (0.4% of their mean size), and by at most 0.01.", "Molecules and crystals passed our check of the changes between like cases, against measured or tabulated enthalpies, which include the vibrations that these energies lack. r²SCAN+rVV10's mean errors, with their shares of the enthalpies' mean size, were 0.17 eV (5%) for 19 sublimations of halides, 0.10 eV (9%) for 13 gaseous dimers and adducts, 0.31 eV (33%) for 9 gas reactions that each exchange two to four F for Cl (half of it from InF₃ alone) and 0.33 eV (35%) for 4 reactions that form gaseous acetylacetonates. In the first two groups its values mostly lie above the enthalpies. On r²SCAN+rVV10's structures the four shares were 4, 8, 50 and 52% in HSE06-D3(BJ); 11, 10, 39 and 46% in rev-vdW-DF2; 43, 42, 41 and 53% in RPBE; 4, 5, 35 and 24% in ωB97M-V.", "Energies are electronic ones, extrapolated to no smearing, with no zero-point, thermal or entropy terms and no spin–orbit coupling. They hold for this slab and coverage, and the slab's size wasn't varied for this case.", "No deeper bound state was searched for in this case."], "doubts": ["Some of these results are doubtful; see the notes after them."], "reacting_bonds": {"site_and_mechanism": "B goes to a terminal F that isn't bonded to that Sc atom", "bonds_to_form": ["Cl124–Sc23", "B121–F110"], "bonds_to_break": ["B121–Cl124"]}, "outcome": "One saddle was found on the path. The step's largest rise is from the adsorbed complex to the products apart. ", "values": [{"quantity": "barrier, with further reactions"}, {"quantity": "saddle's energy from the gas, for a later part of the step, with further reactions"}, {"quantity": "reverse barrier, for a part of the step, with further reactions"}, {"quantity": "largest rise, with further reactions"}, {"quantity": "adsorption energy", "definition": "The energy of the adsorbed complex less that of the reactants apart. It's negative where the gas binds. That state is a chemically bound adduct, with B121–F110 formed. Only places near the reacting sites were searched.", "eV": {"r²SCAN+rVV10": -1.4, "HSE06-D3(BJ)": -1.32, "rev-vdW-DF2": -1.07, "RPBE": -0.13, "ωB97M-V": -1.44}, "agreement": "The slab's 4 methods with dispersion agree on the sign, and span 0.37 eV, or 26% of r²SCAN+rVV10's value. RPBE, without dispersion, has the same sign as r²SCAN+rVV10.", "zero_point_term_to_add_eV": {"r²SCAN+rVV10": 0.04}}, {"quantity": "reaction energy, with further reactions"}, {"quantity": "reaction energy before anything leaves, with further reactions"}, {"quantity": "desorption energy of what leaves, with further reactions"}, {"quantity": "reaction energy once the surface has settled", "definition": "The same equation's energy, with the surface after in the lowest form that a separate search found for the ligand on that atom. It was relaxed by DFT, at a cutoff of 570 eV throughout, and no path to it was calculated. This record's doubts don't cover that form.", "eV": {"r²SCAN+rVV10": -0.54, "rev-vdW-DF2": -0.32, "RPBE": 0.08, "HSE06-D3(BJ)": -0.45, "ωB97M-V": -0.55}, "agreement": "The slab's 4 methods with dispersion agree on the sign, and span 0.23 eV, or 43% of r²SCAN+rVV10's value. RPBE, without dispersion, has the opposite sign to r²SCAN+rVV10."}], "notes": ["Where two minima follow each other on the path, the saddle between them wasn't located. They can differ in conformation or in bonding.", "No saddle was located between the path's start and intermediate 1. But a chain of 40 DFT points joins them, in steps of at most 0.45 Å for an atom and 0.15 Å for a bond, and in r²SCAN+rVV10 its top lies at -0.83 eV, against -0.70 eV for the saddle.", "No rate is given, since the barrier or the vibrations that were calculated don't support one."], "states": {"about": "All of these are r²SCAN+rVV10's, unless a key names another method. An atom's number is its place in the cell, and a bonded neighbour is any atom within about 1.3 times the sum of the covalent radii, which at a saddle can be a mere contact. Energies count from the surface before the step, with any arriving gas far away. An imaginary wavenumber is from DFT's curvature along a direction that the optimiser's model gave, so its size is a lower limit. Stiff vibrations are the harmonic ones above 1300 cm⁻¹, of the atoms around the reacting bonds alone. A slab's gap and edges are those of the whole thin slab at its k-points, surface states and underside included, so they aren't the material's own. Where a molecule has no bound empty level, its LUMO is a state of its box. The dipole is the whole cell's, and is positive where its positive end is on top. A bond is called parted once it's over a fifth longer than at first, so its atoms can still be bonded neighbours.", "in_order": [{"state": "the surface before the step", "is": "a minimum", "bonded_neighbours_Å": {"Sc23": "F70 1.98, F98 2.00, F92 2.00, F97 2.05, F99 2.08, Cl120 2.66", "F110": "Sc22 1.83"}, "bader_charges_e": {"Sc23": 2.26, "F110": -0.69}, "gap_eV": {"r²SCAN+rVV10": 4.98, "HSE06-D3(BJ)": 6.32}, "band_edges_from_the_vacuum_eV": {"r²SCAN+rVV10": {"highest_filled": -8.9, "lowest_empty": -3.91}, "HSE06-D3(BJ)": {"highest_filled": -9.6, "lowest_empty": -3.28}}, "dipole_e_Å": 0.19}, {"state": "the arriving gas", "is": "a molecule of BCl₃", "lengths_Å": {"B121–Cl124": 1.74}, "bonded_neighbours_Å": {"B121": "Cl122 1.74, Cl123 1.74, Cl124 1.74", "Cl124": "B121 1.74"}, "bader_charges_e": {"B121": 2.12, "Cl124": -0.71}, "homo_lumo_gap_eV": {"r²SCAN+rVV10": 5.6, "HSE06-D3(BJ)": 6.52}}, {"state": "the adsorbed complex", "is": "a minimum off the path, the lowest that was found with the gas whole, which may lie at another site", "energy_eV": -1.4, "lengths_Å": {"B121–Cl124": 1.77, "B121–F110": 1.43, "Cl123–Sc25": 2.71}, "bonded_neighbours_Å": {"Sc25": "F76 1.97, F101 2.00, F102 2.02, F100 2.05, F96 2.06, Cl123 2.71", "F110": "B121 1.43, Sc22 2.11", "B121": "F110 1.43, Cl124 1.77, Cl122 1.91, Cl123 1.91", "Cl123": "B121 1.91, Sc25 2.71", "Cl124": "B121 1.77"}, "bader_charges_e": {"Sc25": 2.27, "F110": -0.85, "B121": 2.18, "Cl123": -0.69, "Cl124": -0.7, "sum over the atoms from the gas": 0.08}, "gap_eV": {"r²SCAN+rVV10": 4.51, "HSE06-D3(BJ)": 5.85}, "dipole_e_Å": 0.14, "other_bonds_since_the_reactants": "Sc21–Cl122 and Sc25–Cl123 formed"}, {"state": "the path's start", "is": "a minimum", "energy_eV": -1.13, "lengths_Å": {"Cl124–Sc23": 3.9, "B121–F110": 1.47, "B121–Cl124": 1.8}, "other_bonds_since_the_reactants": "Sc29–Cl122 formed"}, {"state": "intermediate 1", "is": "a minimum", "energy_eV": -1.18, "lengths_Å": {"Cl124–Sc23": 2.61, "B121–F110": 1.47, "B121–Cl124": 1.96}, "other_bonds_since_the_reactants": "Sc27–Cl120 formed, and Sc23–Cl120 parted"}, {"state": "the saddle", "is": "a saddle", "energy_eV": -0.7, "lengths_Å": {"Cl124–Sc23": 2.38, "B121–F110": 1.38, "B121–Cl124": 3.96}, "angles_deg": {"B121–Cl124–Sc23": 75, "Cl124–B121–F110": 138}, "imaginary_wavenumber_per_cm": 41, "bonded_neighbours_Å": {"Sc23": "F92 2.03, F98 2.03, F70 2.04, F99 2.07, F97 2.17, Cl124 2.38", "F110": "B121 1.38, Sc22 2.22", "B121": "F110 1.38, Cl122 1.71, Cl123 1.71", "Cl124": "Sc23 2.38"}, "bader_charges_e": {"Sc23": 2.23, "F110": -0.85, "B121": 2.25, "Cl124": -0.7}, "gap_eV": {"r²SCAN+rVV10": 3.76, "HSE06-D3(BJ)": 5.03}, "dipole_e_Å": 0.58, "other_bonds_since_the_reactants": "Sc27–Cl120 formed, and Sc22–F110 and Sc23–Cl120 parted"}, {"state": "the path's end", "is": "a minimum", "energy_eV": -0.77, "lengths_Å": {"Cl124–Sc23": 2.51, "B121–F110": 1.38, "B121–Cl124": 4.37}, "bonded_neighbours_Å": {"Sc23": "F70 1.99, F92 2.00, F98 2.02, F99 2.02, F97 2.21, Cl124 2.51", "F110": "B121 1.38, Sc22 2.24", "B121": "F110 1.38, Cl123 1.72, Cl122 1.72", "Cl124": "Sc23 2.51, Sc24 2.67"}, "bader_charges_e": {"Sc23": 2.24, "F110": -0.85, "B121": 2.25, "Cl124": -0.7}, "gap_eV": {"r²SCAN+rVV10": 4.02, "HSE06-D3(BJ)": 5.31}, "dipole_e_Å": 0.67, "other_bonds_since_the_reactants": "Sc24–Cl124 and Sc27–Cl120 formed, and Sc22–F110 and Sc23–Cl120 parted"}, {"state": "the surface after the step", "is": "a minimum", "lengths_Å": {"Cl124–Sc23": 2.51}, "bonded_neighbours_Å": {"Sc23": "F92 2.00, F70 2.01, F98 2.01, F99 2.02, F97 2.23, Cl124 2.51", "Cl124": "Sc23 2.51, Sc24 2.65"}, "bader_charges_e": {"Sc23": 2.24, "Cl124": -0.7}, "gap_eV": {"r²SCAN+rVV10": 3.93, "HSE06-D3(BJ)": 5.19}, "band_edges_from_the_vacuum_eV": {"r²SCAN+rVV10": {"highest_filled": -7.95, "lowest_empty": -4.03}, "HSE06-D3(BJ)": {"highest_filled": -8.6, "lowest_empty": -3.41}}, "dipole_e_Å": 0.41, "other_bonds_since_the_reactants": "Sc24–Cl124 and Sc27–Cl120 formed, and Sc23–Cl120 parted"}, {"state": "the leaving gas", "is": "a molecule of BCl₂F", "lengths_Å": {"B121–F110": 1.31}, "stiff_vibrations_per_cm": [1323], "bonded_neighbours_Å": {"F110": "B121 1.31", "B121": "F110 1.31, Cl122 1.74, Cl123 1.74"}, "bader_charges_e": {"F110": -0.84, "B121": 2.27}, "homo_lumo_gap_eV": {"r²SCAN+rVV10": 6.59, "HSE06-D3(BJ)": 7.53}}]}, "structures": {"about": "Positions in Å of the reacting groups and the atoms that hold them, with the vacuum along +z. The minima and saddles are r²SCAN+rVV10's. The slab is periodic in its plane, so two bonded atoms may be printed a cell apart.", "the path's start": "Sc22 10.12 4.95 16.18; Sc23 8.81 1.07 15.92; Sc24 7.69 -2.38 16.09; Sc29 13.94 3.82 16.03; F70 8.94 1.54 14.00; F92 10.72 0.53 16.06; F97 9.40 3.08 16.22; F98 6.97 1.81 16.10; F99 8.23 -0.72 15.05; F110 10.74 4.85 18.15; Cl120 8.25 -0.67 17.84; B121 11.53 4.02 19.08; Cl122 13.39 4.29 18.53; Cl123 11.35 4.68 20.73; Cl124 11.07 2.29 18.86", "the saddle": "Sc22 10.16 5.03 16.18; Sc23 8.96 1.09 16.00; Sc24 7.45 -2.41 16.02; Sc29 14.04 3.83 15.92; F70 8.96 1.54 14.01; F92 10.93 0.65 15.84; F97 9.59 3.13 16.38; F98 7.12 1.94 16.12; F99 8.16 -0.68 15.31; F110 10.07 4.84 18.39; Cl120 5.71 -1.87 17.78; B121 9.73 3.68 19.04; Cl122 11.01 2.62 19.44; Cl123 8.06 3.44 19.37; Cl124 8.83 -0.06 18.08", "the path's end": "Sc22 10.16 5.00 16.17; Sc23 8.93 1.03 15.89; Sc24 7.51 -2.31 16.07; Sc29 14.04 3.83 15.92; F70 8.98 1.61 13.99; F92 10.89 0.63 15.97; F97 9.56 3.10 16.34; F98 7.11 1.88 16.13; F99 8.30 -0.69 15.05; F110 10.05 4.72 18.39; Cl120 5.50 -2.11 17.79; B121 9.67 3.51 18.93; Cl122 10.90 2.36 19.24; Cl123 7.99 3.31 19.26; Cl124 8.49 -0.54 17.81"}, "notes_on_the_results": {"doubts": ["By intermediate 1, Sc27–Cl120 formed, and Sc23–Cl120 parted too. The equation doesn't show that, and the energies include it.", "The bond B121–F110 is already made at the path's start, so the reagent is chemically bound there. ", "By the saddle, Sc23–Cl120 parted too. The equation doesn't show that, so the barrier may be partly another reaction's.", "This path leaves the surface 0.60 eV above its lowest form, so its reaction energy, and any rise to its products, overstate what the exchange has to cost."]}, "run_times": ["search for low forms with the learned potential PET-MAD and D3(BJ), 4 runs (116 to 120 atoms): 970 to 2,608 s each on 16 vCPUs (AMD EPYC, Intel Xeon).", "r²SCAN+rVV10 relaxation, with the learned potential PET-MAD choosing the steps, 18 runs (120 to 124 atoms): 57 to 164 s each on 16 vCPUs (AMD EPYC, AMD EPYC 9755, Intel Xeon, Intel Xeon 6975P-C, Intel Xeon Platinum 8259CL).", "r²SCAN+rVV10 single point, with a search for lower electronic states, 30 runs (120 to 124 atoms): 88 to 314 s each on 16 vCPUs (AMD EPYC, AMD EPYC 9755, Intel Xeon, Intel Xeon Platinum 8259CL).", "search for a molecule's low forms with the learned potential OrbMol-v2, 2 runs (4 atoms): 10 to 11 s each on 8 vCPUs (AMD EPYC).", "search for the step's paths with the learned potential PET-MAD and D3(BJ) (124 atoms): 11,883 s on 16 vCPUs (AMD EPYC).", "r²SCAN+rVV10 relaxation of a molecule in the DFT code, with the learned potential PET-MAD choosing the steps, 3 runs (4 atoms): 17 to 24 s each on 8 vCPUs (AMD EPYC).", "r²SCAN+rVV10 single point of a molecule in the DFT code, with a search for lower electronic states, 5 runs (4 atoms): 17 to 40 s each on 8 vCPUs (AMD EPYC, Intel Xeon).", "r²SCAN+rVV10 search for saddles and their ends in the DFT code, with the learned potential PET-MAD choosing the steps (124 atoms): 6,457 s on 16 vCPUs (AMD EPYC).", "rev-vdW-DF2 single point of a molecule in the DFT code, with a search for lower electronic states, 4 runs (4 atoms): 12 to 36 s each on 8 vCPUs (AMD EPYC).", "RPBE single point of a molecule in the DFT code, with a search for lower electronic states, 4 runs (4 atoms): 7 to 18 s each on 8 vCPUs (AMD EPYC).", "HSE06-D3(BJ) single point of a molecule in the DFT code, with a search for lower electronic states, 4 runs (4 atoms): 13 to 36 s each on 8 vCPUs (AMD EPYC).", "ωB97M-V single point of a molecule in the DFT code, with a search for lower electronic states, 4 runs (4 atoms): 33 to 93 s each on 8 vCPUs (AMD EPYC).", "rev-vdW-DF2 single point, with a search for lower electronic states, 5 runs (120 to 124 atoms): 54 to 143 s each on 16 vCPUs (AMD EPYC, AMD EPYC 9755, Intel Xeon).", "RPBE single point, with a search for lower electronic states, 5 runs (120 to 124 atoms): 38 to 85 s each on 16 vCPUs (AMD EPYC, AMD EPYC 9755, Intel Xeon).", "HSE06-D3(BJ) single point, with a search for lower electronic states, 4 runs (120 to 124 atoms): 18 to 31 s each on one H100.", "ωB97M-V single point, with a search for lower electronic states, 3 runs (120 to 124 atoms): 52 to 62 s each on one H100.", "rev-vdW-DF2 single points on 7 structures in the DFT code, with a search for lower electronic states (124 atoms): 518 s on 16 vCPUs (AMD EPYC).", "RPBE single points on 7 structures in the DFT code, with a search for lower electronic states (124 atoms): 937 s on 16 vCPUs (Intel Xeon).", "HSE06-D3(BJ) single points on 7 structures in the DFT code, with a search for lower electronic states (124 atoms): 132 s on one H100.", "ωB97M-V single points on 7 structures in the DFT code, with a search for lower electronic states (124 atoms): 362 s on one H100.", "r²SCAN+rVV10 force constants by finite differences in the DFT code, 14 runs (120 to 124 atoms): 1,052 to 2,291 s each on 16 vCPUs (AMD EPYC, AMD EPYC 9755, Intel Xeon, Intel Xeon 6975P-C).", "r²SCAN+rVV10 force constants by finite differences in the DFT code, 2 runs (4 atoms): 57 to 60 s each on 8 vCPUs (AMD EPYC).", "r²SCAN+rVV10 search for a saddle and its ends in the DFT code, with the learned potential PET-MAD choosing the steps (124 atoms): 946 s on 16 vCPUs (Intel Xeon).", "r²SCAN+rVV10 chain of points between two minima in the DFT code, with the learned potential PET-MAD choosing the steps (124 atoms): 1,103 s on 16 vCPUs (AMD EPYC 9755).", "rev-vdW-DF2 single points on 3 structures in the DFT code, with a search for lower electronic states (124 atoms): 323 s on 16 vCPUs (Intel Xeon 6975P-C).", "RPBE single points on 3 structures in the DFT code, with a search for lower electronic states (124 atoms): 290 s on 16 vCPUs (AMD EPYC 9755).", "HSE06-D3(BJ) single points on 3 structures in the DFT code, with a search for lower electronic states (124 atoms): 82 s on one H100.", "ωB97M-V single points on 3 structures in the DFT code, with a search for lower electronic states (124 atoms): 156 s on one H100.", "search for low forms with the learned potential PET-MAD and D3(BJ), 2 runs (116 to 120 atoms): 1,873 to 3,007 s each on 32 vCPUs (AMD EPYC).", "ωB97M-V single point, with a search for lower electronic states, 2 runs (120 atoms): 54 to 58 s each on one H200.", "HSE06-D3(BJ) single point, with a search for lower electronic states (120 atoms): 16 s on one H200.", "r²SCAN+rVV10 relaxation of a molecule in the DFT code, with the learned potential OrbMol-v2 choosing the steps, 2 runs (4 atoms): 14 to 22 s each on 16 vCPUs (AMD EPYC)."]}